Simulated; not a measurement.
{"formula": "LaAu2AlSi", "space_group": "P4/nmm", "property": "electric field gradients and quadrupole couplings", "method": {"name": "r²SCAN", "program": "dft", "known_error": "In our tests on 74 crystals, 83 quadrupole couplings of various elements lay typically 10% from the measured ones, and within 25% four times in five, though small ones can be far off."}, "notes": ["Spin–orbit coupling is left out, which can move the gradients at and beside Au. In our tests it moved some heavy elements' by next to nothing, and Bi's in Bi₂Se₃ by over half."], "caution": "Some of these results are doubtful; see the notes after them.", "values": {"sites": null}, "structure": {"origin_choice": 2, "cell": {"a": 4.36, "c": 10.599}, "sites": [["La", "2c", 0.25, 0.25, 0.2402], ["Au", "2a", 0.75, 0.25, 0], ["Au", "2c", 0.25, 0.25, 0.6332], ["Al", "2b", 0.75, 0.25, 0.5], ["Si", "2c", 0.25, 0.25, 0.866]], "relaxed_in": "r²SCAN", "starting_structure": "a guess, made by putting other elements into another crystal's structure, and relaxing or resizing it with learned potentials"}, "ground_state": {"method": "r²SCAN", "program": "dft", "energy_above_hull_meV_per_atom": 0, "magnetic_order": "none"}, "notes_on_the_results": {"notes": ["The gradients are for atoms at rest. Vzz is the tensor's principal value of largest size, in 10²¹ V/m², and η its asymmetry. C_Q is the size of eQVzz/h, for ¹⁹⁷Au, which has spin 3/2 and Q = +547 mb (Stone, IAEA, INDC(NDS)-0833, 2021). A site's number counts its element's sites in the structure's order. None is given as a value, since a gradient at Au didn't settle.", "At Au1, Vzz = −14.2 along c and η = 0, so ¹⁹⁷Au has C_Q = 188 MHz and its NQR line at 94.0 MHz.", "The gradient at Au2 didn't settle, since its Vzz of about −0.31 changes by 0.31 on a coarser mesh of k-points.", "By Löwdin's projections, Au1's d orbitals hold 9.56 electrons, and dxy + dx²−y² − (dxz + dyz)/2 − dz² is +0.04, with z along the axis of Vzz. These counts move charge from anions to cations, so they compare only between sites with like neighbours, and to about 0.03 electron. A positive imbalance makes Vzz more positive, but uneven p orbitals, which aren't counted, often outweigh it.", "Vzz at other sites: La +5.88, Al −0.98, Si +0.80.", "At another element's site that isn't called unsure, a coarser mesh of k-points may change the gradient by up to a quarter, or by 0.04 × 10²¹ V/m² where it is small."]}, "run_times": {"this_property": ["r²SCAN single point with electric field gradients, 2 runs (10 atoms, 800 eV cutoff): 41 s (968 k-points) and 55 s (1,960 k-points) on 16 vCPUs (AMD EPYC).", "r²SCAN single point (10 atoms, 432 k-points): 19 s on 4 vCPUs (AMD EPYC).", "Together these used 27 vCPU-minutes."]}}